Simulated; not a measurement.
{"formula": "Ti3AlC", "space_group": "Cmcm", "property": "surface energy and work function", "of": {"face": "(0 2 1)", "terminations": ["half a plane of Ti, with Ti at 0.49 Å beneath it as cut", "Al, with half a plane of Ti at 0.14 Å and C at 1.14 Å beneath it as cut"]}, "method": {"name": "r²SCAN on a slab", "program": "dft", "known_error": "In our r²SCAN tests, work functions were 0.2 eV too low on average and up to 0.7 (37 faces of 16 crystals), and five elements' mean surface energies within 21% of measurement; compounds' are untested."}, "notes": ["The surface stress is rough: in our test on one face of a metal, it went from 0.8 to 1.9 N/m with the mesh and the thickness.", "The cut isn't flat, but goes round some atoms.", "The cut breaks 25.5 Ti–Al (2.74 to 3.07 Å), 25.5 Ti–Ti (2.96 to 3.14 Å) and 3.2 Ti–C (2.16 Å) bonds per nm², for the two new faces together.", "The slab's two sides differ, so its energy and stress are their means, and any pair of numbers is in the order of the terminations.", "The slab is bare and stoichiometric. A learned potential (PET-OMat) chose its cut and starting positions, from which r²SCAN relaxed it, with its middle held. A reconstruction may have been missed, and no other thickness was tried."], "values": {"mean_surface_energy_J_per_m2": 2.41, "work_function_eV": [3.65, 4.17], "mean_tensile_surface_stress_averaged_over_directions_N_per_m": 1.3, "outer_atoms_move_out_from_slab_middle_A": [{"Ti": -0.14}, {"Al": 0.05}]}, "structure": {"cell": {"a": 3.11, "b": 10.825, "c": 8.527}, "sites": [["Ti", "4c", 0, 0.0335, 0.25], ["Ti", "8f", 0, 0.3728, 0.0354], ["Al", "4c", 0, 0.7502, 0.25], ["C", "4a", 0, 0, 0]], "relaxed_in": "r²SCAN", "starting_structure": "a calculated one from the Open Quantum Materials Database", "slab": {"atoms": 30, "thickness_A": 13.7, "surface_cell": {"a": 3.11, "b": 10.22, "gamma": 81.2}}}, "ground_state": {"method": "r²SCAN", "program": "dft", "energy_above_hull_meV_per_atom": 0, "magnetic_order": "none"}, "notes_on_the_results": {"notes": ["Another cut of this face gives 2.34 J/m², as the mean of its two sides."]}, "run_times": {"this_property": ["The learned potential PET-OMat, first guess at the structure, which DFT may not use (10 atoms): 7 s on 4 vCPUs (AMD EPYC).", "The learned potential PET-OMat, screening and relaxations of candidate slabs, 3 runs (at most 112 atoms): from 38 s (1 face) to 6.1 min (14 faces) on 16 vCPUs, summing to 7.5 min.", "r²SCAN relaxation in a fixed cell, 5 runs (cell with vacuum): from 25 s (20 atoms, 84 k-points, 4 steps) to 84 s (30 atoms, 48 k-points, 6 steps) on 16 vCPUs (AMD EPYC), summing to 4.3 min.", "r²SCAN single point, 8 runs: from 19 s (10 atoms, 1,512 k-points) to 1.7 min (30 atoms, 108 k-points, cell with vacuum) on 16 vCPUs (AMD EPYC), summing to 6.7 min.", "Together these used 4.9 vCPU-hours.", "These runs were for 5 cuts of its faces together."]}}